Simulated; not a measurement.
{"formula": "CrV2Se2S4", "space_group": "Pc", "property": "relaxed structure and formation energy", "method": {"name": "r²SCAN+rVV10", "program": "dft", "known_error": "On layered crystals in our tests, it missed measured formation enthalpies by 0.08 eV per atom and volumes by 1.9% on average. Its competing phases and elements may have used one too. Put on one zero, their energies agreed within 0.13 meV per atom in nine of ten, but about one magnetic run in fifty ended in another state."}, "notes": ["A learned potential took the relaxation's first steps, and DFT finished it. No distortion of lower symmetry was looked for, except any that an order of spins or orbitals brings, so the crystal may be unstable against one.", "The hull is built from a list of measured and predicted phases of these elements, in the same method. Most of those were relaxed by a learned potential and then loosely by DFT, which in a few left the potential's cell as it was.", "In our tests the cohesive energies of 22 transition metals missed by 0.4 eV per atom on average, and a compound carries its elements' errors in proportion.", "A label such as V1 counts that element's sites, in the structure's order.", "Without a U, r²SCAN+rVV10 can turn an insulating sulfide or selenide with moments into a metal, as r²SCAN did GaV₄S₈ in our tests, though most such metals had no gap in HSE06 either.", "r²SCAN+rVV10 can give a metal moments that are too large, or that the real one lacks, and can choose the wrong order."], "caution": "Some of these results are doubtful; see the notes after them.", "structure": {"cell": {"a": 18.586, "b": 3.211, "c": 5.546, "beta": 95.73}, "sites": [["Cr", "2a", 0, 0.2482, 0], ["V", "2a", 0.336, 0.2533, 0.7786], ["V", "2a", 0.6614, 0.2532, 0.2186], ["Se", "2a", 0.0862, 0.2495, 0.3628], ["Se", "2a", 0.9138, 0.2495, 0.3052], ["S", "2a", 0.257, 0.25, 0.0858], ["S", "2a", 0.4152, 0.2498, 0.1385], ["S", "2a", 0.5824, 0.2498, 0.8587], ["S", "2a", 0.7406, 0.2499, 0.9116]], "relaxed_in": "r²SCAN+rVV10", "before_relaxation": {"source": "a calculated one from the Alexandria database", "space_group": "P3m1", "cell": {"a": 3.188, "c": 20.351}, "sites": [["Cr", "1a", 0, 0, 0], ["V", "1a", 0, 0, 0.3529], ["V", "1b", "1/3", "2/3", 0.6728], ["Se", "1b", "1/3", "2/3", 0.0777], ["Se", "1b", "1/3", "2/3", 0.9223], ["S", "1a", 0, 0, 0.5998], ["S", "1a", 0, 0, 0.7459], ["S", "1b", "1/3", "2/3", 0.2797], ["S", "1b", "1/3", "2/3", 0.4258]]}}, "values": {"formation_energy_eV_per_atom": -0.854, "energy_above_hull_meV_per_atom": 119, "cohesive_energy_eV_per_atom": 4.33, "band_gap_eV": 0.0, "states_at_fermi_level_per_eV_per_atom": 0.23, "unenhanced_sommerfeld_coefficient_mJ_per_K2_per_mol_of_atoms": 0.54, "density_g_per_cm3": 4.44, "volume_Å3_per_atom": 18.29, "magnetic_order": "antiferromagnetic", "kind_of_order_is_decided_in_this_method": true, "net_moment_μB_per_formula_unit": 0.0, "dimensions_of_bonding": 2, "is_polar": true, "nearest_neighbours_Å": {"V–S": 2.35, "Cr–Se": 2.44}, "neighbours": {"Cr": "6 Se (4 at 2.44 and 2 at 2.45 Å) [CrSe₆ trigonal prism]", "V1 and V2": "6 S at 2.35 to 2.37 Å and 6 V at 3.19 to 3.21 Å [VS₆ trigonal prism]", "Se1 and Se2": "3 Cr at 2.44 to 2.45 Å", "S1, S2, S3 and S4": "3 V at 2.35 to 2.37 Å"}, "shortest_distances_of_other_pairs_Å": {"Cr–Cr": 3.2}, "lowest_mixture_of_other_formulas": [{"formula": "V3S4", "space_group": "C2/m", "share_of_atoms": 0.486, "formation_energy_eV_per_atom": -1.323, "structure_is_from": "the Materials Project"}, {"formula": "Cr2S3", "space_group": "R-3", "share_of_atoms": 0.278, "formation_energy_eV_per_atom": -1.059, "structure_is_from": "the Materials Project"}, {"formula": "Se", "share_of_atoms": 0.16}, {"formula": "V2Se9", "space_group": "C2/c", "share_of_atoms": 0.076, "formation_energy_eV_per_atom": -0.471, "structure_is_from": "the Materials Project"}], "energy_above_that_mixture_meV_per_atom": 119}, "notes_on_the_results": {"notes": ["The states at the Fermi level are averaged over about 0.1 eV. Its bands overlap so little that this average may be what gives it most of them, so they and the Sommerfeld coefficient are only rough.", "The crystal's structure is within 0.1 Å of space group R3m.", "The crystal's relaxation began in space group P3m1 with 9 atoms in the primitive cell, and didn't keep that symmetry.", "Through its 6 Se, Cr shares edges with 6 Cr. Through its 6 S, each V shares edges with 6 V.", "The strongest bonds, judged by their lengths, form layers, and the shortest contact between those is S–S at 3.60 Å.", "The formation energy is relative to antiferromagnetic bcc Cr, bcc V, trigonal Se and orthorhombic S₈.", "Another structure of this formula, one from Alexandria in space group R3m too, lies 5 meV per atom above the crystal, which counts as a tie, and has nearly the same volume.", "It has no gap, as the valence and conduction bands overlap, by at least 0.05 eV."]}, "run_times": {"relaxation_and_ground_state": ["The learned potential PET-OMat, first guess at the structure, which DFT may not use (9 atoms): 10 s on 4 vCPUs (AMD EPYC).", "r²SCAN+rVV10 single point, 22 runs (9 atoms): from 17 s (242 k-points, light settings) to 31 s (288 k-points, spin-polarised, light settings) on 4 vCPUs (AMD EPYC), summing to 8.6 min.", "r²SCAN+rVV10 single point, 25 runs (spin-polarised, light settings): from 9 s (18 atoms, 121 k-points) to 66 s (36 atoms, 72 k-points) on 16 vCPUs (AMD EPYC), summing to 12 min.", "r²SCAN+rVV10 relaxation, 23 runs (spin-polarised): from 15 s (9 atoms, 288 k-points, 2 steps) to 5.4 min (36 atoms, 256 k-points, 2 steps) on 16 vCPUs (AMD EPYC), summing to 32 min.", "r²SCAN+rVV10 single point with band energies, 3 runs (36 atoms, 256 k-points, spin-polarised): from 3.0 min (bands at 16 k-points) to 5.9 min (bands at 129 k-points) on 16 vCPUs (AMD EPYC), summing to 13 min.", "Together these used 16 vCPU-hours."]}}